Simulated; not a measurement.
{"formula": "TlMnNpCl6", "space_group": "P-31c", "property": "relaxed structure and formation energy", "method": {"name": "r²SCAN+U (U = 1.7 eV on Mn and 1 eV on Np)", "program": "dft", "known_error": "On 18 oxides and halides of Np and Pu in our tests, each left out of the fit of its elements' energies, it missed measured formation enthalpies by 0.04 eV per atom on average, but, partly against estimated enthalpies, it put some halides 0.05 to 0.27 too low."}, "notes": ["A learned potential took the relaxation's first steps, and DFT finished it. No distortion of lower symmetry was looked for, except any that an order of spins or orbitals brings, so the crystal may be unstable against one.", "The values with spin–orbit coupling rest on a further run, with no atom moved and the spins started along c. All the others leave it out.", "The hull is built from a list of measured and predicted phases of these elements, in the same method. Most of those were relaxed by a learned potential and then loosely by DFT, which in a few left the potential's cell as it was.", "The energies of the metals with a U, and of O₂, F₂ and Cl₂, each have a shift that is fitted to measured formation enthalpies.", "In our tests on halides, partly against estimated enthalpies, the method favoured trivalent Np too much, by up to 0.25 eV per atom, which bears on the energy above the hull.", "The formation energy is relative to hcp Tl, Mn's fitted energy, Np's fitted energy and Cl₂'s fitted energy.", "Our list of phases has no other structure of this formula, so none was compared.", "The moments on neptunium are the spins alone, without the orbital moment, which opposes the spin and is usually as large or larger. The real moments on neptunium, and their order, may be quite different, or they may vanish.", "Neptunium has no stable isotope, so this crystal is radioactive.", "The formation energy isn't corrected for spin–orbit coupling.", "In our tests on five chlorides and bromides, the gap in r²SCAN with a U was up to 1.5 eV too narrow.", "With spin–orbit coupling a gap in r²SCAN+U is usually too narrow, so it needn't be nearer the real one than the gap without.", "r²SCAN+U can choose the wrong magnetic order, or give one to a crystal that really has none."], "caution": "Some of these results are doubtful; see the notes after them.", "structure": {"cell": {"a": 6.977, "c": 13.556}, "sites": [["Tl", "2b", 0, 0, 0], ["Mn", "2c", "1/3", "2/3", 0.25], ["Np", "2d", "2/3", "1/3", 0.25], ["Cl", "12i", 0.0225, 0.3809, 0.141]], "relaxed_in": "r²SCAN+U (U = 1.7 eV on Mn and 1 eV on Np)", "before_relaxation": {"source": "a calculated one from the Alexandria database", "space_group": "P-31c", "cell": {"a": 6.947, "c": 13.935}, "sites": [["Tl", "2b", 0, 0, 0], ["Mn", "2c", "1/3", "2/3", 0.25], ["Np", "2d", "2/3", "1/3", 0.25], ["Cl", "12i", 0.021, 0.3818, 0.1438]]}}, "values": {"formation_energy_eV_per_atom": -1.863, "energy_above_hull_meV_per_atom": 56, "band_gap_eV": 2.9, "gap_is_direct": false, "least_direct_gap_eV": 2.92, "density_g_per_cm3": 4.12, "volume_Å3_per_atom": 31.75, "magnetic_order": "antiferromagnetic", "kind_of_order_is_decided_in_this_method": false, "net_moment_μB_per_formula_unit": 0.0, "band_gap_with_spin_orbit_eV": 2.73, "dimensions_of_bonding": 3, "is_polar": false, "nearest_neighbours_Å": {"Mn–Cl": 2.56, "Np–Cl": 2.76, "Tl–Cl": 3.21}, "neighbours": {"Tl": "6 Cl at 3.21 Å [TlCl₆ octahedron]", "Mn": "6 Cl at 2.56 Å [MnCl₆ octahedron, angles 85 to 95°]", "Np": "6 Cl at 2.76 Å [NpCl₆ octahedron, angles 78 to 95°]", "Cl": "1 Mn at 2.56 Å, 1 Np at 2.76 Å and 1 Tl at 3.21 Å"}, "lowest_mixture_of_other_formulas": [{"formula": "TlMnCl3", "space_group": "Pnma", "share_of_atoms": 0.556, "formation_energy_eV_per_atom": -1.484, "structure_is_from": "the Materials Project"}, {"formula": "NpCl3", "space_group": "P6_3/m", "share_of_atoms": 0.444, "formation_energy_eV_per_atom": -2.461, "structure_is_from": "the Materials Project"}], "energy_above_that_mixture_meV_per_atom": 56}, "notes_on_the_results": {"notes": ["Through its 6 Cl, Tl shares corners with 6 Mn and 6 Np. Through its 6 Cl, Mn shares edges with 3 Np, and corners with 6 Tl. Through its 6 Cl, Np shares edges with 3 Mn, and corners with 6 Tl.", "The magnetic order is undecided, since the lowest states are too close to rank with confidence.", "Occupations of the d and f shells' natural orbitals, out of 1 for each spin, with U = 1.7 eV on Mn and 1 eV on Np: Mn, majority 1.00 × 3, 0.99 × 2 and minority 0.09 × 2, 0.02 × 3; Np, majority 1.00 × 2, 0.99 × 2, 0.05, 0.02 × 2 and minority 0.04, 0.03 × 2, 0.01 × 3, 0.00. These 5f orbitals are found without spin–orbit coupling, which would mix them, so the real states are combinations of them.", "The electrons with a U may settle in several states, and this is the lowest that a search found in this cell.", "The band gap is indirect, from Γ to M. The least direct gap lies at Γ."]}, "run_times": {"relaxation_and_ground_state": ["The learned potential PET-OMat, first guess at the structure, which DFT may not use (18 atoms): 8 s on 4 vCPUs (AMD EPYC).", "r²SCAN+U single point, 9 runs (18 atoms, spin-polarised): from 54 s (12 k-points, light settings) to 3.8 min (32 k-points) on 4 vCPUs (Intel Xeon), summing to 14 min.", "r²SCAN+U single point, 8 runs (36 atoms, 16 k-points, spin-polarised, light settings): 32 s to 2.0 min each on 16 vCPUs (Intel Xeon), summing to 11 min.", "r²SCAN+U search for the lowest filling of the orbitals, 2 runs (18 atoms, 12 k-points, spin-polarised, light settings): 67 s to 8.2 min each on 4 vCPUs (Intel Xeon).", "r²SCAN+U relaxation, 4 runs (18 atoms, spin-polarised): from 95 s (75 k-points, 2 steps) to 2.5 min (75 k-points, 3 steps) on 16 vCPUs (Intel Xeon), summing to 8.6 min.", "r²SCAN+U single point with band energies, 3 runs (18 atoms, spin-polarised): from 28 s (12 k-points, bands at 10 k-points) to 2.1 min (75 k-points, bands at 29 k-points) on 16 vCPUs (Intel Xeon), summing to 4.0 min.", "r²SCAN+U+SOC single point with band energies, 2 runs (18 atoms, 12 k-points): 2.3 min (bands at 10 k-points) and 25 min (with a search for the band edges over many further k-points) on 16 vCPUs (Intel Xeon).", "Together these used 15 vCPU-hours."]}}